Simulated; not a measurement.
{"formula": "Ba2ScSbO6", "space_group": "Fm-3m", "property": "orbital make-up of the electronic states", "method": {"name": "r²SCAN, with Löwdin's projections of the states", "program": "our DFT code", "known_error": "In our tests on 61 crystals, our DFT code and VASP agreed within 0.05 eV on a centre and 1 point on a share nine times in ten, but another choice of orbitals often changes a share by 10 to 60% of itself, and typically moves a centre by 0.1 eV, or by 0.3 for an early metal's d and 0.7 for a metal's p."}, "notes": ["Our DFT code projects the states on free atoms' orbitals, made orthogonal by Löwdin's method, and our own script averages over energy, so counts and shares are approximate.", "A shell's centre is the mean energy of the middle 80% of its filled states, over all its element's atoms, and its marks are the means around their 10% and 90% points. Its count includes its share of the bonds, so a formally empty shell has one too.", "What a shell has below the lowest energy that is counted, as in the 2s bands of N, O and F, is left out, so its count can be short.", "Energies are from the valence-band top, and states are counted down to −12 eV, or −17 for Ba 5p and Sb 5s. A shell may have gaps between its marks, so its centre is a mean and needn't be a level. Weight in a distant band can pull a mark far out, and the centre too.", "The shares of the highest filled and the lowest empty state are means over any states that are degenerate with them. Those within 0.3 eV can differ, since a flatter band nearby can outweigh that state.", "The rest of the states lies in shells that aren't named, such as most elements' outer s, or in no orbital, as between the atoms. Most metals' empty p shells aren't projected on, so their neighbours' counts and shares take in part of that weight.", "The empty d shell of Ba is projected on for the shares, and not for the counts.", "The d shells of Ba and Sc are wide enough to take in part of the neighbours' states, so their weight in the filled states can be too high.", "These states are calculated without spin–orbit coupling, which would split Ba 5p and Sb 5p.", "The remaining notes are on the crystal's structure and ground state.", "The gap in r²SCAN is typically 20 to 30% too narrow, by our tests."], "structure": {"cell": {"a": 8.222}, "sites": [["Ba", "8c", 0.25, 0.25, 0.25], ["Sc", "4a", 0, 0, 0], ["Sb", "4b", 0.5, 0.5, 0.5], ["O", "24e", 0.257, 0, 0]], "relaxed_in": "r²SCAN", "starting_structure": "a calculated one from the Materials Cloud three-dimensional crystals database, as copied in the data set Massive Atomic Diversity"}, "values": {"filled_shells": {"Ba 5p": {"electrons_per_atom": 5.9, "centre_eV": -10.25, "lower_mark_eV": -10.5, "upper_mark_eV": -9.1}, "Sc 3d": {"electrons_per_atom": 1.3, "centre_eV": -2.5, "lower_mark_eV": -5.8, "upper_mark_eV": -1.3}, "Sb 5s": {"electrons_per_atom": 0.7, "centre_eV": -7.52, "lower_mark_eV": -7.7, "upper_mark_eV": -7.4}, "Sb 5p": {"electrons_per_atom": 1.1, "centre_eV": -4.24, "lower_mark_eV": -4.9, "upper_mark_eV": -3.5}, "O 2p": {"electrons_per_atom": 5.2, "centre_eV": -1.79, "lower_mark_eV": -4.7, "upper_mark_eV": -0.5}}, "shares_within_0.3_eV_of_the_valence_band_top_percent": {"O 2p": 97, "Ba 5d": 2, "the rest": 1}, "shares_within_0.3_eV_of_the_conduction_band_bottom_percent": {"Sc 3d": 35, "Sb 5s": 32, "O 2p": 19, "the rest": 14}, "shares_of_the_highest_filled_state_percent": {"O 2p": 99, "the rest": 1}, "shares_of_the_lowest_empty_state_percent": {"Sc 3d": 37, "Sb 5s": 32, "O 2p": 17, "the rest": 14}}, "ground_state": {"method": "r²SCAN", "program": "our DFT code", "energy_above_hull_meV_per_atom": 0, "magnetic_order": "none"}, "notes_on_the_results": {"notes": ["The highest energy at which Ba 5p holds most of the states is −9.98 eV, and the next band begins 1.95 eV above that."]}, "run_times": {"this_property": ["Our DFT code, r²SCAN single point with density of states, 2 runs (10 atoms, 6×6×6 k-mesh, 12×12×12 k-mesh for the density of states): 3 to 6 s each on 16 vCPUs (AMD EPYC).", "Of these, the runs added for the analysis of the shells used 96 vCPU-seconds.", "Of these, the runs added for the analysis of the band edges used 48 vCPU-seconds."]}}